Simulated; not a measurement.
{"formula": "Co3Ge4", "space_group": "C2/m", "property": "magnetic ground state among collinear orders", "method": {"name": "r²SCAN", "program": "dft", "known_error": "On metals of V to Ni other than oxides and halides in our tests, it told rightly whether a magnet has a net moment or is an antiferromagnet in 82 of 96, made strong magnets' net moments 14% too large on average, and gave moments to 13 of 22 that have no magnetic order. Its competing phases and elements may have used one too. Put on one zero, their energies agreed within 0.13 meV per atom in nine of ten, but about one magnetic run in fifty ended in another state."}, "notes": ["The moments are spins alone, and a site's is that within a sphere whose radius is about 0.4 of its atom's shortest bond.", "A label such as Co1 counts that element's sites, in the structure's order.", "r²SCAN puts the magnetic metals Cr, Fe and Co too low in energy beside many of their compounds, so one that has been made can seem unstable, most of all where that element is among its competing phases.", "r²SCAN can give a metal moments that are too large, or that the real one lacks, and can choose the wrong order."], "caution": "Some of these results are doubtful; see the notes after them.", "values": {"magnetic_order": "antiferromagnetic", "kind_of_order_is_decided_in_this_method": true, "net_moment_μB_per_formula_unit": 0.0, "site_moments_μB": {"Co1": [0.17, -0.17], "Co2": [1.35, -1.35]}, "list_of_orders": [{"order": "the ground state's order (spins opposed in none of the Co2–Co2 pairs at 2.36 Å, all at 4.11 Å, none of the Co1–Co2 pairs at 4.36 Å, all at 4.41 Å and none of the Co2–Co2 pairs at 5.25 Å)", "energy_meV_per_magnetic_atom": -28}, {"order": "spins opposed in none of the Co2–Co2 pairs at 2.36 Å, all at 4.11 Å and all at 5.25 Å (1.3 μB on only 2/3 of the Co)", "energy_meV_per_magnetic_atom": -26}, {"order": "parallel spins", "energy_meV_per_magnetic_atom": 0}, {"order": "spins opposed in all of the Co2–Co2 pairs at 2.36 Å, all at 4.11 Å and none at 5.25 Å (0.8 μB on only 2/3 of the Co)", "energy_meV_per_magnetic_atom": 121}]}, "structure": {"cell": {"a": 11.309, "b": 3.709, "c": 4.831, "beta": 104.12}, "sites": [["Co", "2a", 0, 0, 0], ["Co", "4i", 0.2163, 0, 0.3504], ["Ge", "4i", 0.1748, 0, 0.8331], ["Ge", "4i", 0.4402, 0, 0.6892]], "relaxed_in": "r²SCAN", "starting_structure": "a calculated one from the Alexandria database"}, "ground_state": {"method": "r²SCAN", "program": "dft", "energy_above_hull_meV_per_atom": 76}, "notes_on_the_results": {"notes": ["By their coarse meshes of k-points, the list's energies can be several meV off.", "Spins are parallel out to 3.71 Å, and opposed in all of the Co2–Co2 pairs at 4.09 Å and in all at 4.83 Å. That leaves out the Co atoms with smaller moments.", "This is the lowest state found from 13 collinear starts. The list's distances and energies, per magnetic atom, are from rougher runs with fewer k-points, on the structure relaxed from parallel spins. With the two compared states relaxed and with the full k-points, this state lies 34 meV per magnetic atom below parallel spins. The list leaves out further states, from +13.4 up. The atoms that count as magnetic here are 2/3 of the Co."]}}